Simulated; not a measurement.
{"formula": "ZrSi2", "space_group": "Fddd", "property": "surface energy and work function", "of": {"face": "(0 1 0)", "termination": "Si, with Zr at 0.85 Å beneath it as cut"}, "method": {"name": "r²SCAN on a slab", "program": "dft", "known_error": "In our r²SCAN tests, work functions were 0.2 eV too low on average and up to 0.7 (37 faces of 16 crystals), and five elements' mean surface energies within 21% of measurement; compounds' are untested."}, "notes": ["The surface stress is rough: in our test on one face of a metal, it went from 0.8 to 1.9 N/m with the mesh and the thickness.", "The cut breaks 26.2 Zr–Si (2.88 to 3.02 Å), 17.5 Si–Si (2.62 to 2.66 Å) and 8.7 Zr–Zr (3.37 Å) bonds per nm², for the two new faces together.", "The slab is bare and stoichiometric. A learned potential (PET-OMat) chose its cut and starting positions, from which r²SCAN relaxed it. A reconstruction may have been missed, and no other thickness was tried."], "caution": "Some of these results are doubtful; see the notes after them.", "structure": {"origin_choice": 2, "cell": {"a": 5.105, "b": 8.697, "c": 8.968}, "sites": [["Zr", "8a", 0.125, 0.125, 0.125], ["Si", "16f", 0.125, 0.4723, 0.125]], "relaxed_in": "r²SCAN", "starting_structure": "a calculated one from the Alexandria database", "slab": {"atoms": 24, "thickness_A": 17.4, "surface_cell": {"a": 5.1, "b": 5.16, "gamma": 119.6}}}, "values": {"surface_energy_J_per_m2": 1.42, "work_function_eV": 3.84, "tensile_surface_stress_averaged_over_directions_N_per_m": 1.7, "outer_atoms_move_out_from_slab_middle_A": {"Si": -0.32}}, "measured": ["Measured on ZrSi2 (Cmcm): work function 3.8 eV (298 K).", "Measured on ZrSi2 (Cmcm): work function 3.95 eV."], "ground_state": {"method": "r²SCAN", "program": "dft", "energy_above_hull_meV_per_atom": 131, "magnetic_order": "none"}, "notes_on_the_results": {"notes": ["Relaxing forms new Si–Si bonds of 2.42 Å in place of severed ones.", "It moves Si atoms by up to 1.3 Å, so the values are of a face that has rearranged, and may no longer end as it was cut.", "The remaining notes are on the crystal's structure and ground state.", "The crystal lies 131 meV per atom above another structure of this formula, a measured one (COD 1532424) in space group Cmcm."]}, "run_times": {"this_property": ["The learned potential PET-OMat, first guess at the structure, which DFT may not use (6 atoms): 7 s on 4 vCPUs (AMD EPYC).", "The learned potential PET-OMat, screening and relaxations of candidate slabs, 3 runs (at most 112 atoms): from 27 s (1 face) to 3.0 min (13 faces) on 16 vCPUs (AMD EPYC), summing to 4.3 min.", "r²SCAN relaxation in a fixed cell, 3 runs (24 atoms, cell with vacuum, 5 steps): from 24 s (64 k-points) to 31 s (56 k-points) on 16 vCPUs (AMD EPYC), summing to 81 s.", "r²SCAN single point, 4 runs: from 16 s (6 atoms, 2,057 k-points) to 33 s (24 atoms, 121 k-points, cell with vacuum) on 16 vCPUs (AMD EPYC), summing to 1.7 min.", "r²SCAN single point, 2 runs (6 atoms, 1,815 k-points): 24 to 31 s each on 4 vCPUs (AMD EPYC).", "Together these used 2.0 vCPU-hours.", "These runs were for 3 cuts of its faces together."]}}